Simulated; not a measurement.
{"formula": "Nb", "space_group": "Im-3m", "property": "relaxed structure and ground state", "method": {"name": "RPBE", "program": "dft", "in_general": "The crystal is relaxed with density functional theory in a plane-wave PAW code, using RPBE, a GGA functional, with spin. DFT starts from a learned potential's guess (PET-MAD or PET-OMat) where that lies near the starting structure, and from the starting structure too where the guess goes far. A few collinear magnetic orders are tried wherever a moment survives, and the relaxation keeps the starting symmetry unless such an order lowers it. All this is at 0 K, for perfectly ordered crystals, without zero-point energy, spin–orbit coupling, a Hubbard U or long-range dispersion forces."}, "values": {"volume_Å3_per_atom": 18.43, "density_g_per_cm3": 8.37, "formation_energy_eV_per_atom": 0.0, "band_gap_eV": 0.0, "magnetic_order": "none"}, "structure": {"cell": {"a": 3.328}, "sites": [["Nb", "2a", 0, 0, 0]], "relaxed_in": "RPBE", "starting_structure": "a measured one from the Crystallography Open Database", "before_relaxation": {"space_group": "Im-3m", "cell": {"a": 3.306}, "sites": [["Nb", "2a", 0, 0, 0]]}}, "measured": ["Measured at an unlisted temperature: a = 3.300 Å (Wyckoff, Crystal Structures, volume 1, 1963; COD 9008546). The relaxed volume is 2.6% larger.", "The calculation began from the structure of COD 1539041 (Roberge, Journal of the Less-Common Metals 40, 161, 1975)."], "notes_on_the_results": {"notes": ["Relaxed Nb: space group Im-3m, 1 atom in the primitive cell, 18.43 Å³ per atom, 8.37 g/cm³", "Neighbours: Nb has 14 Nb (8 at 2.88 and 6 at 3.33 Å).", "Formation energy: 0.000 eV per atom, from bcc Nb (space group Im-3m).", "Magnetism: no moments. No lower state came from starting with parallel or opposed spins.", "Band gap (RPBE): none, so it is a metal. The density of states at the Fermi level, averaged over about 0.1 eV, is 1.55 per eV per atom."]}, "run_times": {"this_calculation": ["RPBE single point, 7 runs: from 1 s (1 atom, 8×8×8 k-mesh, spin-polarised) to 6 s (2 atoms, 2,048 k-points, spin-polarised, light settings) on 4 vCPUs (AMD EPYC), summing to 12 s.", "RPBE relaxation, 2 runs (1 atom): 2 s (17×17×17 k-mesh, 5 steps) and 4 s (23×23×23 k-mesh, 4 steps) on 4 vCPUs (AMD EPYC).", "RPBE single point with band energies (1 atom, 14×14×14 k-mesh, bands at 376 k-points): 1 s on 4 vCPUs (AMD EPYC).", "Together these used 76 vCPU-seconds."]}}